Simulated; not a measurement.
{"formula": "Ca3Zn4In2", "space_group": "C2/m", "property": "relaxed structure and formation energy", "method": {"name": "r²SCAN", "program": "dft", "known_error": "On alloys and other crystals with few anions or none in our tests, it missed measured formation enthalpies by 0.05 eV per atom and volumes by 1.5% on average."}, "notes": ["The hull is built from a list of measured and predicted phases of these elements, in the same method. Most of those were relaxed by a learned potential and then loosely by DFT, which in a few left the potential's cell as it was.", "The states at the Fermi level are averaged over about 0.1 eV.", "A label such as Ca1 counts that element's sites, in the structure's order.", "The formation energy is relative to fcc Ca, hcp Zn and tetragonal In.", "Our list of phases has no other structure of this formula, so none was compared."], "values": {"formation_energy_eV_per_atom": -0.399, "energy_above_hull_meV_per_atom": 20, "cohesive_energy_eV_per_atom": 2.28, "band_gap_eV": 0.0, "states_at_fermi_level_per_eV_per_atom": 0.39, "unenhanced_sommerfeld_coefficient_mJ_per_K2_per_mol_of_atoms": 0.92, "density_g_per_cm3": 4.91, "volume_Å3_per_atom": 22.99, "magnetic_order": "none", "dimensions_of_bonding": 3, "is_polar": false, "nearest_neighbours_Å": {"Zn–Zn": 2.6, "Zn–In": 2.72, "Ca–Zn": 3.06}, "neighbours": {"Ca1": "8 Zn (2 at 3.22, 4 at 3.28 and 2 at 3.46 Å), 4 In at 3.38 Å and 2 Ca at 3.75 Å", "Ca2": "8 Zn at 3.06 to 3.40 Å, 4 In (1 at 3.23, 2 at 3.24 and 1 at 3.32 Å) and 2 Ca at 3.63 and 3.75 Å", "Zn1": "1 Zn at 2.60 Å, 3 In (2 at 2.72 and 1 at 3.22 Å) and 6 Ca at 3.16 to 3.46 Å", "Zn2": "2 Zn at 2.62 Å, 1 In at 2.73 Å and 6 Ca (1 at 3.06, 3 at 3.22 and 2 at 3.28 Å)", "In": "4 Zn (2 at 2.72, 1 at 2.73 and 1 at 3.22 Å) and 6 Ca at 3.23 to 3.38 Å"}, "lowest_mixture_of_other_formulas": [{"formula": "CaZnIn", "space_group": "Pnma", "share_of_atoms": 0.667, "formation_energy_eV_per_atom": -0.47, "structure_is_from": "OQMD"}, {"formula": "CaZn2", "space_group": "Imma", "share_of_atoms": 0.333, "formation_energy_eV_per_atom": -0.318, "structure_is_from": "the Materials Project"}], "energy_above_that_mixture_meV_per_atom": 20}, "structure": {"cell": {"a": 10.955, "b": 4.628, "c": 8.86, "beta": 112.92}, "sites": [["Ca", "2a", 0, 0, 0], ["Ca", "4i", 0.3464, 0, 0.3198], ["Zn", "4i", 0.0749, 0, 0.4166], ["Zn", "4i", 0.2759, 0, 0.9498], ["In", "4i", 0.3669, 0, 0.7033]], "relaxed_in": "r²SCAN", "before_relaxation": {"source": "a calculated one from the Alexandria database", "space_group": "C2/m", "cell": {"a": 10.988, "b": 4.695, "c": 8.971, "beta": 114.53}, "sites": [["Ca", "2a", 0, 0, 0], ["Ca", "4i", 0.3429, 0, 0.3233], ["Zn", "4i", 0.0693, 0, 0.4106], ["Zn", "4i", 0.2775, 0, 0.9512], ["In", "4i", 0.3738, 0, 0.7098]]}}, "notes_on_the_results": {"notes": ["DFT reaches this structure both by itself and after a learned potential has taken the relaxation's first steps. No distortion of lower symmetry was looked for, except any that an order of spins or orbitals brings, so the crystal may be unstable against one.", "The relaxed crystal is itself among the listed phases, one from Alexandria.", "No lower state came from starting with parallel spins."]}, "run_times": {"relaxation_and_ground_state": ["The learned potential PET-MAD, first guess at the structure, which DFT may not use (9 atoms): 13 s on 4 vCPUs (Intel Xeon).", "r²SCAN single point, 3 runs (9 atoms): from 14 s (192 k-points, light settings) to 21 s (60 k-points, spin-polarised) on 4 vCPUs (AMD EPYC), summing to 53 s.", "r²SCAN single point, 3 runs (9 atoms): from 8 s (480 k-points) to 12 s (192 k-points, spin-polarised, light settings) on 16 vCPUs, summing to 32 s.", "r²SCAN relaxation (9 atoms, 192 k-points, 7 steps): 35 s on 16 vCPUs (Intel Xeon).", "r²SCAN relaxation (9 atoms, 72 k-points, 3 steps): 36 s on 4 vCPUs (Intel Xeon).", "r²SCAN single point with band energies (9 atoms, 240 k-points, bands at 298 k-points): 14 s on 16 vCPUs (AMD EPYC).", "Together these used 28 vCPU-minutes."]}}